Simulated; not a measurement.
{"formula": "Ca3GaAlGe2", "space_group": "Imm2", "property": "plasma frequency and Fermi velocity", "method": {"name": "r²SCAN", "program": "The DFT code and BoltzTraP2 26.3.1", "known_error": "In our tests on 28 metals, its plasma frequencies missed the measured ones by 13% in the median and were mostly too high, most of all in the magnets Fe and FeSn, at 1.7 and 2.6 times the measured."}, "notes": ["BoltzTraP2 interpolated the bands from 214 irreducible k-points. The sums over the Fermi surface are at 300 K, without spin–orbit coupling. The plasma frequency is Drude's, unscreened. All electrons are taken to have one mean free path λ, which isn't calculated. Correlations that make electrons heavier are left out."], "structure": {"cell": {"a": 4.092, "b": 4.54, "c": 18.354}, "sites": [["Ca", "2a", 0, 0, 0], ["Ca", "2a", 0, 0, 0.3693], ["Ca", "2b", 0, 0.5, 0.6803], ["Ga", "2b", 0, 0.5, 0.1171], ["Al", "2b", 0, 0.5, 0.2505], ["Ge", "2a", 0, 0, 0.5385], ["Ge", "2a", 0, 0, 0.8284]], "relaxed_in": "r²SCAN", "starting_structure": "a calculated one from the Open Quantum Materials Database"}, "values": {"plasma_frequency_eV": 2.66, "rms_fermi_velocity_1e5_m_per_s": 5.27, "resistivity_times_mean_free_path_1e-16_ohm_m2": 37.7, "lowest_plasma_frequency_eV": 1.07, "highest_plasma_frequency_eV": 3.21, "resistivity_times_mean_free_path_along_best_axis_1e-16_ohm_m2": 22.9, "resistivity_times_mean_free_path_along_worst_axis_1e-16_ohm_m2": 242}, "ground_state": {"method": "r²SCAN", "program": "dft", "energy_above_hull_meV_per_atom": 0, "magnetic_order": "none"}, "notes_on_the_results": {"notes": ["The plasma frequency is 3.21 eV along a, 3.12 along b and 1.07 along c, with a root mean square of 2.66. On their own k-mesh, these sums have 0.24 states per eV and atom at the Fermi level.", "The resistivity times λ is 22.9 × 10⁻¹⁶ Ω m² along a, 31.4 along b and 242 along c, with a harmonic mean of 37.7."]}, "run_times": {"this_property": ["r²SCAN single point with band energies (7 atoms, 320 k-points, bands at 93 k-points): 20 s on 4 vCPUs (AMD EPYC).", "r²SCAN single point with band energies, 2 runs (7 atoms, 320 k-points): 14 s (bands at 214 k-points) and 17 s (bands at 320 k-points) on 16 vCPUs (AMD EPYC).", "BoltzTraP2, band interpolation and Boltzmann transport, 2 runs (7 atoms, 3 bands): 4 s (93 irreducible k-points) and 4 s (214 irreducible k-points) on 4 vCPUs (AMD EPYC).", "Together these used 10 vCPU-minutes."]}}